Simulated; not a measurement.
{"formula": "RhPt4Cu7", "space_group": "P-3m1", "property": "electric field gradients and quadrupole couplings", "method": {"name": "r²SCAN", "program": "dft", "known_error": "These runs use the DFT code's usual PAW data, as the ground state did."}, "notes": ["The gradients are for atoms at rest. Vzz is the tensor's principal value of largest size. A coupling is the size of eQVzz/h, for the isotope's tabulated quadrupole moment Q (Stone, IAEA, INDC(NDS)-0833, 2021). A site's number counts its element's sites in the structure's order.", "Spin–orbit coupling is left out, which can move the gradients at and beside Pt. In our tests it moved some heavy elements' by next to nothing, and Bi's in Bi₂Se₃ by over half.", "The gradients are those of the magnetic state, whose order, uneven filling of the orbitals or slight distortion can give a site a gradient or an asymmetry that the structure's symmetry forbids. Where it makes a site's atoms differ, the largest is given. An NQR line leaves out the hyperfine field of that order, which would split it.", "The remaining notes are on the crystal's structure and ground state.", "The magnetic orders were compared without spin–orbit coupling, which is strong on Rh, and can change which is lowest."], "caution": "Some of these results are doubtful; see the notes after them.", "structure": {"cell": {"a": 2.687, "c": 25.324}, "sites": [["Rh", "1a", 0, 0, 0], ["Pt", "2d", "1/3", "2/3", 0.1678], ["Pt", "2d", "1/3", "2/3", 0.4152], ["Cu", "1b", 0, 0, 0.5], ["Cu", "2c", 0, 0, 0.253], ["Cu", "2d", "1/3", "2/3", 0.6701], ["Cu", "2d", "1/3", "2/3", 0.9175]], "relaxed_in": "r²SCAN", "starting_structure": "a calculated one from the Alexandria database"}, "values": {"sites": {"Rh": {"Vzz_1e21_V_per_m2": -3.52, "asymmetry": 0.0}, "Pt1": {"Vzz_1e21_V_per_m2": 5.0, "asymmetry": 0.0, "Vzz_axis": "along c"}, "Pt2": {"Vzz_1e21_V_per_m2": 5.24, "asymmetry": 0.0, "Vzz_axis": "along c"}, "Cu1": {"Vzz_1e21_V_per_m2": -2.42, "asymmetry": 0.0, "isotope": "63Cu", "quadrupole_coupling_size_MHz": 12.9, "highest_NQR_line_MHz": 6.43}, "Cu2": {"Vzz_1e21_V_per_m2": -1.7, "asymmetry": 0.0, "isotope": "63Cu", "quadrupole_coupling_size_MHz": 9.03, "highest_NQR_line_MHz": 4.51}, "Cu3": {"Vzz_1e21_V_per_m2": -2.03, "asymmetry": 0.0, "isotope": "63Cu", "quadrupole_coupling_size_MHz": 10.8, "highest_NQR_line_MHz": 5.39}, "Cu4": {"Vzz_1e21_V_per_m2": -1.62, "asymmetry": 0.0, "isotope": "63Cu", "quadrupole_coupling_size_MHz": 8.61, "highest_NQR_line_MHz": 4.3}}}, "ground_state": {"method": "r²SCAN", "program": "dft", "energy_above_hull_meV_per_atom": 53, "magnetic_order": "ferromagnetic", "kind_of_order_is_decided_in_this_method": false}, "notes_on_the_results": {"notes": ["At Pt1, a coarser mesh of k-points changes the gradient by 21%.", "At Pt2, a coarser mesh of k-points changes the gradient by 15%.", "By Löwdin's projections in the DFT code, Pt1's d orbitals hold 9.07 electrons, and dxy + dx²−y² − (dxz + dyz)/2 − dz² is −0.26, with z along the axis of Vzz; Pt2's d orbitals hold 9.07 electrons, and dxy + dx²−y² − (dxz + dyz)/2 − dz² is −0.25, with z along the axis of Vzz. These counts move charge from anions to cations, so they compare only between sites with like neighbours, and to about 0.03 electron. A positive imbalance makes Vzz more positive, but uneven p orbitals, which aren't counted, often outweigh it.", "The gradient at Pt1 and Pt2 is what is left of large parts that cancel.", "At Rh, Cu1, Cu2, Cu3 and Cu4, a coarser mesh of k-points may change the gradient by up to a quarter, or by 0.04 × 10²¹ V/m² where it is small.", "We haven't compared a gradient at Pt1 and Pt2 with measurement, so the known error doesn't cover it.", "The remaining notes are on the crystal's structure and ground state.", "The magnetic order is undecided, since the lowest states are too close to rank with confidence. DFT often gives a metal weak moments that the real one lacks, so this one's may not be real."]}, "run_times": {"this_property": ["r²SCAN single point with electric field gradients (12 atoms, 1,152 k-points, spin-polarised): 2.5 min on 16 vCPUs (Intel Xeon).", "r²SCAN single point with electric field gradients on a coarser k-mesh as a check (12 atoms, 648 k-points, spin-polarised): 4.7 min on 4 vCPUs (Intel Xeon).", "r²SCAN single point (12 atoms, 648 k-points, spin-polarised): 27 s on 16 vCPUs (AMD EPYC).", "Together these used 67 vCPU-minutes."]}}